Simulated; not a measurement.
{"formula": "C23H27N3O3S", "space_group": "P1", "property": "spin–orbit splittings at the band edges", "method": {"name": "r²SCAN with spin–orbit coupling", "program": "dft", "known_error": "In our tests on 11 semiconductors with no atom heavier than tellurium, r²SCAN's split-off energies were typically 5% under the measured ones (in Carrier and Wei, arXiv:cond-mat/0403409), while its gaps are usually too narrow, and its spin splittings have had only one test against measurement (Sakano et al., arXiv:1205.3005)."}, "notes": ["The bands, and so the gap, were made self-consistent with spin–orbit coupling, with no atom moved.", "Coordinates of k are in the reciprocal axes of the conventional cell."], "caution": "The crystal's structure or ground state is in some doubt; see the notes after the results.", "values": {"r²SCAN_gap_without_the_coupling_eV": 1.55, "r²SCAN_gap_with_the_coupling_eV": 1.55, "valence_top_at": "Γ", "conduction_bottom_at": "zone-boundary point k = (0, 0.5, −0.5)", "valence_spin_splitting_meV": 0, "valence_spin_splitting_coefficient_α_eV_Å": "under 0.05", "conduction_spin_splitting_meV": 0, "conduction_spin_splitting_coefficient_α_eV_Å": "under 0.05"}, "structure": {"cell": {"a": 7.015, "b": 8.934, "c": 9.863, "alpha": 96.57, "beta": 110.44, "gamma": 113.67}, "sites": [["C", "1a", 0, 0, 0], ["C", "1a", 0.0204, 0.1934, 0.8337], ["C", "1a", 0.0756, 0.0277, 0.3796], ["C", "1a", 0.0985, 0.7156, 0.3681], ["C", "1a", 0.1095, 0.5505, 0.3617], ["C", "1a", 0.146, 0.3443, 0.9472], ["C", "1a", 0.173, 0.5422, 0.786], ["C", "1a", 0.2173, 0.5116, 0.9285], ["C", "1a", 0.2503, 0.7052, 0.7735], ["C", "1a", 0.2791, 0.0208, 0.3944], ["C", "1a", 0.2874, 0.8673, 0.3883], ["C", "1a", 0.3395, 0.656, 0.0571], ["C", "1a", 0.3758, 0.8504, 0.904], ["C", "1a", 0.3981, 0.0459, 0.748], ["C", "1a", 0.4149, 0.8202, 0.0469], ["C", "1a", 0.6202, 0.1588, 0.0257], ["C", "1a", 0.7295, 0.5278, 0.9047], ["C", "1a", 0.7587, 0.7201, 0.7468], ["C", "1a", 0.8263, 0.8806, 0.7297], ["C", "1a", 0.887, 0.875, 0.362], ["C", "1a", 0.8979, 0.7231, 0.3563], ["C", "1a", 0.9262, 0.8372, 0.0108], ["C", "1a", 0.9513, 0.0281, 0.8565], ["H", "1a", 0.0765, 0.4352, 0.6833], ["H", "1a", 0.0991, 0.1045, 0.1042], ["H", "1a", 0.0647, 0.4809, 0.2469], ["H", "1a", 0.2084, 0.284, 0.4267], ["H", "1a", 0.217, 0.7226, 0.6623], ["H", "1a", 0.2016, 0.3412, 0.0642], ["H", "1a", 0.2832, 0.5729, 0.4338], ["H", "1a", 0.2252, 0.95, 0.6655], ["H", "1a", 0.4014, 0.1697, 0.7621], ["H", "1a", 0.3731, 0.6357, 0.1678], ["H", "1a", 0.449, 0.8691, 0.4034], ["H", "1a", 0.5216, 0.0499, 0.7028], ["H", "1a", 0.5013, 0.927, 0.1482], ["H", "1a", 0.5359, 0.2075, 0.0798], ["H", "1a", 0.5583, 0.4815, 0.902], ["H", "1a", 0.7367, 0.128, 0.1097], ["H", "1a", 0.6691, 0.6034, 0.6538], ["H", "1a", 0.7249, 0.2582, -0.0104], ["H", "1a", 0.7872, 0.8943, 0.6168], ["H", "1a", 0.7234, 0.443, 0.8131], ["H", "1a", 0.7312, 0.8796, 0.3531], ["H", "1a", 0.8513, 0.5363, 0.0139], ["H", "1a", 0.7493, 0.6073, 0.3432], ["H", "1a", 0.9624, 0.1938, 0.7163], ["H", "1a", 0.9282, 0.1784, 0.3998], ["H", "1a", 0.9593, 0.8095, 0.118], ["H", "1a", 0.9876, 0.4649, 0.3978], ["O", "1a", 0.4805, 0.2674, 0.2935], ["O", "1a", 0.5608, 0.3353, 0.5592], ["O", "1a", 0.7158, 0.1674, 0.4668], ["N", "1a", 0.057, 0.1742, 0.377], ["N", "1a", 0.4557, 0.0115, 0.893], ["N", "1a", 0.8076, 0.6994, 0.8864], ["S", "1a", 0.5289, 0.2131, 0.4301]], "relaxed_in": "r²SCAN+rVV10", "starting_structure": "a measured one from the Crystallography Open Database"}, "ground_state": {"method": "r²SCAN+rVV10", "program": "dft", "energy_above_hull_meV_per_atom": 168, "magnetic_order": "none"}, "notes_on_the_results": {"notes": ["Without the coupling, neither edge is a threefold level that lies clear of the other bands, so no split-off energy is given.", "Spins at the valence edge: the band's two branches lie within 1 meV of each other. Near Γ they have no splitting that is linear in k, or one with a coefficient under 0.05 eV Å.", "Spins at the conduction edge: the band's two branches lie within 1 meV of each other. Near the zone-boundary point k = (0, 0.5, −0.5) they have no splitting that is linear in k, or one with a coefficient under 0.05 eV Å.", "The remaining notes are on the crystal's structure and ground state.", "The crystal's relaxation moved far from the starting structure.", "Its volume ends 7% smaller than in the measured structure from which it began. The calculation leaves out thermal and zero-point expansion.", "In our tests on crystals of molecules, so narrow a gap in r²SCAN+rVV10 was typically 25 to 40% narrower than HSE06's, which may itself be too narrow."]}, "run_times": {"this_property": ["r²SCAN single point, 2 runs (57 atoms): 14 s (24 k-points) and 37 s (90 k-points) on 16 vCPUs (AMD EPYC).", "r²SCAN single point with band energies, 3 runs (57 atoms, 24 k-points): from 11 s (bands at 15 k-points) to 32 s (bands at 94 k-points) on 16 vCPUs (AMD EPYC), summing to 65 s.", "r²SCAN+SOC single point with band energies (57 atoms, 24 k-points, with a search for the band edges over many further k-points): 88 s on 16 vCPUs (AMD EPYC).", "Together these used 54 vCPU-minutes."]}}